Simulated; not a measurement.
{"formula": "ScF3", "space_group": "Pm-3m", "property": "the electronic and static permittivities, Born charges and optical vibrations at Γ", "method": {"name": "the dielectric response, starting from the crystal as relaxed in B3LYP", "program": "our DFT code", "run_in": "B3LYP", "as_run": ["Our DFT code calculated the response to a field and the vibrations at Γ by perturbation theory in B3LYP, for the relaxed crystal."], "by_quantity": ["birefringence: B3LYP, of the electrons alone, at long wavelengths; in size", "refractive index: B3LYP, of the electrons alone, at long wavelengths"], "in_general": "Perturbation theory gives the electronic permittivity and, except in most magnets, the Born charges. Where it can't take the ground state's functional, another stands in. Harmonic vibrations give the ions' part. Against measurements, r²SCAN's electronic permittivity was typically 5% off (HSE06's 2%), at worst 31% high or 66% low, and the top frequency 3%. Across 120 crystals, r²SCAN's static permittivity was typically 4% off below 20, and 21% above. Our DFT code gives the electrons' response and force constants. A repeat uses VASP. Our own scripts take slopes where runs give only forces or Berry phases, impose symmetry and sum rules, find the modes, and apply Gonze and Lee's formulas."}, "notes": ["Our DFT code calculated the response to a field and the vibrations at Γ by perturbation theory in B3LYP, for the relaxed crystal."], "structure": {"cell": {"a": 4.054}, "sites": [["Sc", "1a", 0, 0, 0], ["F", "3d", 0.5, 0, 0]], "relaxed_in": "B3LYP", "starting_structure": "a measured one from the Crystallography Open Database"}, "values": {"electronic_permittivity": 2.03, "static_permittivity": 7.0, "refractive_index": 1.424, "birefringence": 0, "lowest_optical_vibration_at_Γ_in_cm⁻¹": 140, "highest_vibration_at_Γ_without_the_longitudinal_shift_in_cm⁻¹": 456, "highest_vibration_at_Γ_with_the_longitudinal_shift_in_cm⁻¹": 657}, "notes_on_the_results": {"notes": ["Electronic permittivity ε∞, with the ions held: 2.03. Well below the gap and above the vibrations, the mean gives a refractive index of 1.424.", "Born charges in e, as means over directions: Sc +3.81, F −1.27 (principal values −2.48, −0.67 and −0.67).", "Static permittivity, with the ions free and the cell held: 6.96. Of the 4.93 that the ions add to the mean, 3.13 comes from the vibration at 209 cm⁻¹ (kinetic energy 62% F and 38% Sc) and 1.80 from that at 456 cm⁻¹ (82% F and 18% Sc). The polar vibrations' mean frequency, weighted by what each adds and taken over inverse squares, is 248 cm⁻¹.", "Optical vibrations at Γ, without the longitudinal shift, in cm⁻¹: 140 (×3), 209* (×3), 456* (×3). Those marked * are infrared-active. The lowest one's kinetic energy is 100% F, and the highest one's 82% F and 18% Sc. With the field that a long polar wave brings, the highest frequency in any direction is 657 cm⁻¹, and that vibration's kinetic energy is 63% F and 37% Sc."]}, "run_times": {"this_calculation": ["Our DFT code, B3LYP DFPT Γ-point phonons with their ground state (4 atoms, 128 k-points): 45 s on 16 vCPUs (AMD EPYC).", "Our DFT code, B3LYP single point (4 atoms, 32 k-points): 3 s on 16 vCPUs (AMD EPYC).", "Our DFT code, B3LYP DFPT permittivity and Born charges with their ground state (4 atoms, 32 k-points): 6 s on 16 vCPUs (AMD EPYC).", "Together these used 14 vCPU-minutes."]}}